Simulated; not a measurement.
{"formula": "Tm2Ru2O7", "space_group": "Fd-3m", "property": "infrared spectrum", "method": {"name": "PBEsol+U (U = 3.5 eV on Ru), from the harmonic vibrations at Γ and the Born charges", "program": "our DFT code", "known_error": "In our tests of r²SCAN on 200 measured infrared and Raman lines of 41 crystals, half of the frequencies were within 1.6% and nine in ten within 7%, soft ones worst, but no intensity was compared with a measurement; none of those tests used our PAW files with 4f in the core or was on a magnet or was in PBEsol+U."}, "notes": ["By symmetry, the optical modes are A1g + Eg + 4T2g, seen in Raman spectra alone; 7T1u, seen in infrared spectra alone; and 3A2u + 3Eu + 2T1g + 4T2u, seen in neither.", "Only a few kinds of bond are examined in naming a mode's motion, so it may also stretch others.", "The magnetic order has less symmetry than the atoms, and the modes are averaged over its domains, so any splitting that it causes is left out.", "The lines are at their harmonic, transverse frequencies. Stability away from Γ wasn't calculated. Intensities are areas, averaged over directions and for a mole of the formula as it's written. A relative one has the largest as 100, and is null where symmetry forbids the line. Only the main shares of the kinetic energy are given.", "The remaining notes are on the crystal's structure and ground state.", "Tm is calculated as trivalent, with its 4f electrons held in the core, so their moment and levels are left out. Its PAW file is pslibrary's, regenerated with an added f projector that was set by agreement with VASP.", "Tm's empty 4f level may really lie below the conduction band, and narrow the gap.", "r²SCAN can choose the wrong magnetic order, or give one to a crystal that really has none."], "caution": "The crystal's structure or ground state is in some doubt; see the notes after the results.", "values": {"infrared_active_lines": 7, "strongest_line_cm-1": 591, "its_intensity_km_per_mol": 5057, "total_intensity_km_per_mol": 11045, "highest_polar_longitudinal_frequency_cm-1": 703, "lines": [{"frequency_cm-1": 65, "symmetry": "T2u", "relative_intensity": null, "raman_active": false, "kinetic_energy": "Tm 99%"}, {"frequency_cm-1": 93, "symmetry": "Eu", "relative_intensity": null, "raman_active": false, "kinetic_energy": "Tm 89%"}, {"frequency_cm-1": 114, "symmetry": "T1u", "relative_intensity": 12, "raman_active": false, "kinetic_energy": "Tm 47%, Ru 40%"}, {"frequency_cm-1": 137, "symmetry": "T1u", "relative_intensity": 0, "raman_active": false, "kinetic_energy": "Tm 91%"}, {"frequency_cm-1": 193, "symmetry": "T2u", "relative_intensity": null, "raman_active": false, "kinetic_energy": "Ru 88%"}, {"frequency_cm-1": 227, "symmetry": "Eu", "relative_intensity": null, "raman_active": false, "kinetic_energy": "Ru 60%, O 30%"}, {"frequency_cm-1": 233, "symmetry": "A2u", "relative_intensity": null, "raman_active": false, "kinetic_energy": "Tm 87%"}, {"frequency_cm-1": 250, "symmetry": "T1u", "relative_intensity": 4, "raman_active": false, "kinetic_energy": "Ru 58%, O 39%"}, {"frequency_cm-1": 256, "symmetry": "T1g", "relative_intensity": null, "raman_active": false, "kinetic_energy": "O 100%"}, {"frequency_cm-1": 306, "symmetry": "T1u", "relative_intensity": 8, "raman_active": false, "kinetic_energy": "O 71%, Ru 28%"}, {"frequency_cm-1": 308, "symmetry": "A2u", "relative_intensity": null, "raman_active": false, "kinetic_energy": "Ru 84%"}, {"frequency_cm-1": 336, "symmetry": "T2u", "relative_intensity": null, "raman_active": false, "kinetic_energy": "O 93%"}, {"frequency_cm-1": 344, "symmetry": "T2g", "relative_intensity": null, "raman_active": true, "kinetic_energy": "O 100%"}, {"frequency_cm-1": 387, "symmetry": "Eg", "relative_intensity": null, "raman_active": true, "kinetic_energy": "O 100%"}, {"frequency_cm-1": 401, "symmetry": "T1u", "relative_intensity": 67, "raman_active": false, "kinetic_energy": "O 84%"}, {"frequency_cm-1": 418, "symmetry": "T2g", "relative_intensity": null, "raman_active": true, "kinetic_energy": "O 100%"}, {"frequency_cm-1": 447, "symmetry": "A2u", "relative_intensity": null, "raman_active": false, "kinetic_energy": "O 89%"}, {"frequency_cm-1": 499, "symmetry": "T1u", "relative_intensity": 26, "raman_active": false, "kinetic_energy": "O 82%, Ru 18%"}, {"frequency_cm-1": 500, "symmetry": "Eu", "relative_intensity": null, "raman_active": false, "kinetic_energy": "O 69%, Ru 31%", "motion": "stretches Ru–O"}, {"frequency_cm-1": 510, "symmetry": "A1g", "relative_intensity": null, "raman_active": true, "kinetic_energy": "O 100%"}, {"frequency_cm-1": 564, "symmetry": "T2g", "relative_intensity": null, "raman_active": true, "kinetic_energy": "O 100%"}, {"frequency_cm-1": 591, "symmetry": "T1u", "relative_intensity": 100, "raman_active": false, "kinetic_energy": "O 90%", "motion": "stretches Ru–O"}, {"frequency_cm-1": 594, "symmetry": "T1g", "relative_intensity": null, "raman_active": false, "kinetic_energy": "O 100%", "motion": "stretches Ru–O"}, {"frequency_cm-1": 654, "symmetry": "T2u", "relative_intensity": null, "raman_active": false, "kinetic_energy": "O 95%", "motion": "stretches Ru–O"}, {"frequency_cm-1": 731, "symmetry": "T2g", "relative_intensity": null, "raman_active": true, "kinetic_energy": "O 100%", "motion": "stretches Ru–O"}]}, "structure": {"origin_choice": 2, "cell": {"a": 10.048}, "sites": [["Tm", "16c", 0, 0, 0], ["Ru", "16d", 0.5, 0.5, 0.5], ["O", "8a", 0.125, 0.125, 0.125], ["O", "48f", 0.4109, 0.125, 0.125]], "relaxed_in": "r²SCAN", "starting_structure": "a calculated one from the Materials Project"}, "ground_state": {"method": "r²SCAN", "program": "our DFT code", "energy_above_hull_meV_per_atom": 0, "magnetic_order_without_4f_moments": "antiferromagnetic", "kind_of_order_is_decided_in_this_method": false}, "notes_on_the_results": {"notes": ["In r²SCAN the gap is under 0.3 eV, so the crystal was relaxed again in PBEsol+U, with a U of 3.5 eV on Ru. These results are for that crystal, and the structure that is given is the one from which it began. The new cell is 0.9% smaller, and its gap on the k-mesh is 1.27 eV.", "The Born charges, as means over directions and each element's atoms, are 3.92 for Tm, 4.75 for Ru and −2.48 for O. A line's dipole needn't follow from the mean Born charges, since their principal values run from 3.31 to 5.48 for Ru and from −3.97 to −1.58 for O. A flat surface's strongest phonon polariton, at which the permittivity is −1, lies at 688 cm⁻¹.", "The remaining notes are on the crystal's structure and ground state.", "The magnetic order is undecided, since the states that were compared may fill their orbitals differently.", "In its magnetic order, a distortion shifts atoms by up to 0.02 Å, which is averaged out in the structure that is given.", "Without a U, the gap in r²SCAN of a compound with moments on an open d shell can be several times too narrow.", "The ground state leaves out spin–orbit coupling, which is strong on Ru, and can change or remove the moments, and with them the order and any gap."]}, "run_times": {"this_property": ["Our DFT code, PBEsol+U single point, 2 runs (44 atoms, 36 k-points, spin-polarised): 77 to 79 s each on 4 vCPUs (AMD EPYC).", "Our DFT code, PBEsol+U single point (44 atoms, 72 k-points, spin-polarised): 43 s on 16 vCPUs (AMD EPYC).", "Our DFT code, PBEsol+U search for the lowest filling of the orbitals (44 atoms, 4 k-points, spin-polarised, light settings): 2.6 min on 4 vCPUs (AMD EPYC).", "Our DFT code, PBEsol+U relaxation (44 atoms, 36 k-points, spin-polarised, 6 steps): 2.5 min on 16 vCPUs (AMD EPYC).", "Our DFT code, PBEsol+U single point with band energies, 2 runs (44 atoms, 72 k-points, spin-polarised): 51 s (bands at 6 k-points) and 1.8 min (bands at 29 k-points) on 16 vCPUs (AMD EPYC).", "Our DFT code, PBEsol+U DFPT Γ-point phonons, permittivity and Born charges with their ground state (44 atoms, 75 k-points, 144-point k-mesh for the field's response in a reduced basis, spin-polarised): 97 min on 32 vCPUs (Intel Xeon).", "Together these used 53 vCPU-hours."]}}